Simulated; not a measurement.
{"formula": "Li3DyY2S6", "space_group": "C2/m", "property": "band gap", "method": {"name": "HSE06, without phonons or spin–orbit coupling", "program": "our DFT code", "known_error": "In our tests on six semiconductors with 4f electrons in the core, HSE06's gap was narrower than the measured one, mostly an edge of absorption, by 0.35 eV on average and by up to 0.6."}, "notes": ["HSE06's band edges were sought on its k-mesh, at points where the ground state's bands lie at or near their edges, and where its own levels pointed to a narrower gap. So a place that symmetry doesn't fix is usually taken from those bands, and is only rough.", "Real 4f levels can lie within the gap, and absorb light below it.", "Coordinates of k are in the reciprocal axes of the conventional cell.", "The remaining notes are on the crystal's structure and ground state.", "Dy is calculated as trivalent, with its 4f electrons held in the core, so their moment and levels are left out. Its PAW file is pslibrary's, regenerated with an added f projector that was set by agreement with VASP."], "values": {"band_gap_eV": 2.88, "gap_type": "indirect", "valence_top_at": "near k = (0, 0.22, 0)", "conduction_bottom_at": "zone-boundary point k = (0.5, 0.5, −0.5)", "least_direct_gap_eV": 3.4, "least_direct_gap_at": "near k = (0, 0.82, 0)"}, "structure": {"cell": {"a": 6.767, "b": 11.722, "c": 6.573, "beta": 110.07}, "sites": [["Li", "2a", 0, 0, 0], ["Li", "4g", 0, 0.3334, 0], ["Dy", "2d", 0, 0.5, 0.5], ["Y", "4h", 0, 0.1667, 0.5], ["S", "4i", 0.2502, 0, 0.7496], ["S", "8j", 0.2503, 0.1665, 0.2504]], "relaxed_in": "r²SCAN", "starting_structure": "a calculated one from the Alexandria database"}, "ground_state": {"method": "r²SCAN", "program": "our DFT code", "energy_above_hull_meV_per_atom": 0, "band_gap_eV": 2.36, "magnetic_order_without_4f_moments": "none"}, "run_times": {"this_property": ["Our DFT code, HSE06 single point with band energies (12 atoms, 36 k-points, bands at 4 k-points): 66 s on 16 vCPUs (Intel Xeon)."]}}